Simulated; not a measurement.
{"formula": "GeAsP", "space_group": "C2", "property": "infrared spectrum", "method": {"name": "r²SCAN+rVV10, from the harmonic vibrations at Γ and the Born charges, with the response to a field in r²SCAN", "program": "dft", "known_error": "In our tests of r²SCAN on 200 measured infrared and Raman lines of 41 crystals, half of the frequencies were within 1.6% and nine in ten within 7%, soft ones worst, but no intensity was compared with a measurement."}, "notes": ["By symmetry, the optical modes are 8A + 7B, seen in both Raman and infrared spectra.", "Only a few kinds of bond are examined in naming a mode's motion, so it may also stretch others.", "The lines are at their harmonic, transverse frequencies. Stability away from Γ wasn't calculated. Intensities are areas, averaged over directions and for a mole of the formula as it's written. A relative one has the largest as 100. Brackets give the direction of the field that is absorbed. Only the main shares of the kinetic energy are given.", "The remaining notes are on the crystal's structure and ground state.", "The gap in r²SCAN+rVV10 is typically 20 to 30% too narrow, by our tests."], "structure": {"cell": {"a": 12.807, "b": 5.036, "c": 5.041, "beta": 110.36}, "sites": [["Ge", "4c", 0.2499, 0, 0.246], ["As", "4c", 0.1217, 0.6594, 0.2969], ["P", "4c", 0.1329, 0.3314, 0.9783]], "relaxed_in": "r²SCAN+rVV10", "starting_structure": "a calculated one from the Alexandria database"}, "values": {"infrared_active_lines": 15, "strongest_line_cm-1": 346, "its_intensity_km_per_mol": 63.0, "total_intensity_km_per_mol": 239, "highest_polar_longitudinal_frequency_cm-1": 384, "lines": [{"frequency_cm-1": 102, "symmetry": "A (∥ b)", "relative_intensity": 0, "raman_active": true, "kinetic_energy": "Ge 59%, As 32%"}, {"frequency_cm-1": 123, "symmetry": "B (⊥ b)", "relative_intensity": 3, "raman_active": true, "kinetic_energy": "As 54%, Ge 31%, P 15%"}, {"frequency_cm-1": 125, "symmetry": "A (∥ b)", "relative_intensity": 2, "raman_active": true, "kinetic_energy": "As 42%, Ge 41%, P 17%"}, {"frequency_cm-1": 154, "symmetry": "A (∥ b)", "relative_intensity": 15, "raman_active": true, "kinetic_energy": "As 77%"}, {"frequency_cm-1": 163, "symmetry": "B (⊥ b)", "relative_intensity": 19, "raman_active": true, "kinetic_energy": "As 42%, Ge 30%, P 28%"}, {"frequency_cm-1": 216, "symmetry": "A (∥ b)", "relative_intensity": 9, "raman_active": true, "kinetic_energy": "P 38%, As 31%, Ge 31%"}, {"frequency_cm-1": 226, "symmetry": "B (⊥ b)", "relative_intensity": 37, "raman_active": true, "kinetic_energy": "As 63%, Ge 29%"}, {"frequency_cm-1": 261, "symmetry": "A (∥ b)", "relative_intensity": 69, "raman_active": true, "kinetic_energy": "Ge 54%, As 45%"}, {"frequency_cm-1": 266, "symmetry": "B (⊥ b)", "relative_intensity": 10, "raman_active": true, "kinetic_energy": "Ge 62%, As 33%"}, {"frequency_cm-1": 281, "symmetry": "A (∥ b)", "relative_intensity": 0, "raman_active": true, "kinetic_energy": "P 54%, Ge 27%, As 19%"}, {"frequency_cm-1": 313, "symmetry": "B (⊥ b)", "relative_intensity": 9, "raman_active": true, "kinetic_energy": "P 59%, Ge 26%, As 15%"}, {"frequency_cm-1": 346, "symmetry": "B (⊥ b)", "relative_intensity": 100, "raman_active": true, "kinetic_energy": "P 81%, Ge 19%", "motion": "stretches Ge–P"}, {"frequency_cm-1": 358, "symmetry": "A (∥ b)", "relative_intensity": 22, "raman_active": true, "kinetic_energy": "P 82%", "motion": "stretches As–P and Ge–P"}, {"frequency_cm-1": 376, "symmetry": "B (⊥ b)", "relative_intensity": 18, "raman_active": true, "kinetic_energy": "P 69%, Ge 21%", "motion": "stretches Ge–P and As–P"}, {"frequency_cm-1": 379, "symmetry": "A (∥ b)", "relative_intensity": 68, "raman_active": true, "kinetic_energy": "P 72%, Ge 26%", "motion": "stretches Ge–P"}]}, "ground_state": {"method": "r²SCAN+rVV10", "program": "dft", "energy_above_hull_meV_per_atom": 60, "magnetic_order": "none"}, "notes_on_the_results": {"notes": ["The Born charges, as means over directions and each element's atoms, are 1.30 for Ge, −0.42 for As and −0.88 for P. A line's dipole needn't follow from the mean Born charges, since their principal values run from −0.19 to 2.04 for Ge, from −1.02 to 0.39 for As and from −1.38 to −0.19 for P."]}, "run_times": {"this_property": ["r²SCAN+rVV10 finite-difference Γ-point phonons with their ground state (6 atoms, 120 k-points): 76 s on 16 vCPUs (Intel Xeon).", "r²SCAN DFPT permittivity and Born charges with their ground state (6 atoms, 120 k-points, 540-point k-mesh for the density and further k-points of its own for the field's response): 57 s on 16 vCPUs (Intel Xeon).", "Together these used 35 vCPU-minutes."]}}